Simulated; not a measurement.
{"formula": "Cs2CaRuH6", "space_group": "P-3m1", "property": "spin–orbit splittings at the band edges", "method": {"name": "r²SCAN with spin–orbit coupling", "program": "dft", "known_error": "In our tests on 11 semiconductors with no atom heavier than tellurium, r²SCAN's split-off energies were typically 5% under the measured ones (in Carrier and Wei, arXiv:cond-mat/0403409), while its gaps are usually too narrow, and its spin splittings have had only one test against measurement (Sakano et al., arXiv:1205.3005)."}, "notes": ["The bands, and so the gap, were made self-consistent with spin–orbit coupling, with no atom moved.", "The crystal has an inversion, which with time reversal keeps every level twofold, so no band's spins are split.", "The remaining notes are on the crystal's structure and ground state.", "The gap in r²SCAN is typically 20 to 30% too narrow, by our tests."], "structure": {"cell": {"a": 6.556, "c": 5.551}, "sites": [["Cs", "2d", "1/3", "2/3", 0.3371], ["Ca", "1a", 0, 0, 0], ["Ru", "1b", 0, 0, 0.5], ["H", "6i", 0.1268, 0.8732, 0.6782]], "relaxed_in": "r²SCAN", "starting_structure": "a calculated one from the Alexandria database"}, "values": {"r²SCAN_gap_without_the_coupling_eV": 1.57, "r²SCAN_gap_with_the_coupling_eV": 1.49, "valence_top_at": "A", "conduction_bottom_at": "Γ", "valence_split_off_energy_eV": 0.15, "valence_spin_splitting_meV": 0, "valence_spin_splitting_coefficient_α_eV_Å": 0, "conduction_spin_splitting_meV": 0, "conduction_spin_splitting_coefficient_α_eV_Å": 0}, "ground_state": {"method": "r²SCAN", "program": "dft", "energy_above_hull_meV_per_atom": 68, "magnetic_order": "none"}, "notes_on_the_results": {"notes": ["Without the coupling, the valence edge at A has three levels within 106 meV. With it, the second pair of levels there lies 133 meV lower than the first, and the third 214 meV lower. That fits one threefold level which the crystal field has split, with a split-off energy of 155 meV, though the levels' orbitals weren't examined. The coupling has the reverse of its sign in p orbitals, so papers often give this energy a minus sign.", "Without the coupling, the conduction edge isn't a threefold level that lies clear of the other bands, so it gets no split-off energy."]}, "run_times": {"this_property": ["r²SCAN+SOC single point with band energies (10 atoms, 48 k-points, with a search for the band edges over many further k-points): 9 s on 16 vCPUs (Intel Xeon)."]}}